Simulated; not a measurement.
{"property": "binding energies and charge levels of a defect pair", "host": "wurtzite GaN", "formula": "GaN", "space_group": "P6_3mc", "defect": "B on a site of Ga next to Be on a site of Ga", "symbol": "B_Ga–Be_Ga", "method": "The defects' values and the gaps are calculated by DFT, and not measured. The main ones are the hybrid HSE06's, with r²SCAN's beside them where those were obtained. The program is the DFT code, a plane-wave PAW code, at 420 eV, with one mean-value k-point in each supercell. In every functional the cell is held at r²SCAN's lattice, and the host's sites and the distances between them are r²SCAN's. At each charge r²SCAN relaxed many starts in the small cell (sites, bonds made or broken, spins and random moves), and the best of those in the main cell. HSE06 then relaxed the best few at the charges that might be stable, with further starts where a carrier might settle on one atom. Charged cells have Kumagai and Oba's correction (Phys. Rev. B 89, 195205), by our own code, with the static permittivity. Band edges are the perfect crystal's in the same functional, a hybrid's from a coarse mesh plus r²SCAN's change to a fine one, and they aren't shifted to the measured gap. As a check of the size, r²SCAN's lowest structures were relaxed again in the large cell. There is no spin–orbit coupling, dispersion term or vibrational energy. Each run's spin is collinear and fixed. Open shells with no net spin were tried only on dangling bonds in a covalent crystal, or where some moments had turned over by themselves. Holes on separate anions were mostly tried only with parallel spins, so their net spin is undecided.", "known_error": "Against 60 measured levels of pairs, most of them in Si and none a deep one in an oxide, this method's HSE06 missed by 0.09 eV on average and by at most 0.42, so close levels or spins may be in the wrong order, and 14 of the 60 came out metastable or at or beyond a band's edge. Against 18 measured binding energies HSE06 missed by 0.21 eV on average and by at most 0.74, nearly always binding too strongly. Other functionals' values weren't checked against measurements. Levels in wide-gap oxides and nitrides are probably less sure, since they move with the share of exact exchange. The large cell moved about 95% of r²SCAN's levels and bindings by 0.09 eV or less, though it tends to move a layered host's further. Searching 61 defects again, with three times the random moves, found a lower state in HSE06 for 5 of them, by 0.2 to 0.5 eV, and at 7 of 183 stable charges.", "definitions": "The two parts are nearest neighbours of their kinds of site, and an interstitial lies beside its partner or on an atom beside it. A binding energy is the separate parts' energy less the pair's, so it's positive where they attract. At a fixed charge the parts share it in the cheapest way that their counted states allow, which may leave a hole (h⁺) or an electron (e⁻) to the crystal. At a given Fermi level each has its own stable charge, and electrons come and go at that level. A neutral defect is the lowest of its neutral state and its charged ones with their carriers given to the crystal, at the band's edge or self-trapped. Each charge has the lowest sites, shape and spin that were found for it, so a level may join states on unlike sites. Levels are thermodynamic. Stable charges, structures and unlabelled values are HSE06's. A level at or just beyond an edge is of a localised state, and may lie inside the real gap, above all where HSE06's is too narrow. Another functional's values are for the same charges, from its own valence band, and may lie outside its own gap. They're left out where no such state was obtained in it, or its lowest isn't counted. A state isn't counted if a carrier has over 30% of its weight spread on the far half of the atoms, so shallow, hydrogen-like levels are missing, and such a donor or acceptor shows as charged across the gap. Nor is one in which the host breaks down at an extreme charge, by joining its anions with more holes than the parts bring or by further atoms leaving their sites, though most that have a milder charge's shape do count, as do most pairs with v_O at +2. Such states weren't searched in full. A state's energy is its cell's less the perfect cell's, with its electrons exchanged at the valence band's top and no reservoir for its atoms. Its nearest atoms are in Å from its middle. An atom's moment is the spin in its share of the cell, which can be a neighbour's dangling bond's. A small v is a vacancy.", "notes_with_values_in_HSE06_unless_they_name_another_method": ["Some of these results are doubtful; see the notes after them."], "band_gap_eV": {"HSE06": 3.2, "r2SCAN": 2.35}, "binding_energies": {"at_fixed_charge": [{"reaction": "B_Ga(0) + Be_Ga(0) → B_Ga–Be_Ga(0)", "binding_eV": {"HSE06": 0.47, "r2SCAN": 0.43}}, {"reaction": "B_Ga(0) + Be_Ga(-1) → B_Ga–Be_Ga(-1)", "binding_eV": {"HSE06": -0.06, "r2SCAN": -0.07, "r2SCAN_in_the_large_cell": -0.05}}], "by_fermi_level_in_HSE06": [{"fermi_level": "the valence band's top", "reaction": "B_Ga(+1) + Be_Ga(0) + e⁻ → B_Ga–Be_Ga(0)", "doubt": "Undecided, since in HSE06 it would move by +0.8 eV with the rearranged states that aren't counted.", "binding_eV": {"HSE06": 0.42}}, {"fermi_level": "mid-gap", "reaction": "B_Ga(0) + Be_Ga(-1) → B_Ga–Be_Ga(-1)", "binding_eV": {"HSE06": -0.06}}, {"fermi_level": "the conduction band's bottom", "reaction": "B_Ga(0) + Be_Ga(-1) → B_Ga–Be_Ga(-1)", "binding_eV": {"HSE06": -0.06}}], "between_neutral_defects_in_HSE06": {"binding_eV": {"HSE06": 0.47}, "with_their_carriers_in_the_crystal": []}, "further_apart_in_r2SCAN": {"charge": -1, "about": "Some pairings beyond nearest neighbours, on the nearest pair's kinds of site, each relaxed once at its spin, with no search. A negative energy means that it's bound more strongly.", "pairings": [{"sites_apart_Å": 4.5, "energy_above_the_nearest_pair_eV": {"r2SCAN": -0.08}}, {"sites_apart_Å": 4.5, "energy_above_the_nearest_pair_eV": {"r2SCAN": -0.07}}]}}, "stable_charges_in_HSE06": [0, -1], "charge_transition_levels": [{"transition": "(0/-1)", "above_valence_band_eV": {"HSE06": 0.94, "r2SCAN": 0.41, "r2SCAN_in_the_large_cell": 0.38}, "below_conduction_band_in_HSE06_eV": 2.26}], "parts_alone": {"B_Ga": {"stable_charges_in_HSE06": [1, 0], "charge_transition_levels": [{"transition": "(+1/0)", "above_valence_band_eV": {"HSE06": 0.04, "r2SCAN": -0.42, "r2SCAN_in_the_large_cell": -0.44}, "below_conduction_band_in_HSE06_eV": 3.15}]}, "Be_Ga": {"stable_charges_in_HSE06": [0, -1], "charge_transition_levels": [{"transition": "(0/-1)", "above_valence_band_eV": {"HSE06": 0.41, "r2SCAN": -0.09}, "below_conduction_band_in_HSE06_eV": 2.79}]}}, "states": [{"method": "HSE06", "charge": 1, "stable_for_fermi_levels_eV": null, "net_spin_μB": 0, "structure": "One B lies on a 4-fold site of Ga, with 4 N at 1.60 to 1.68 Å. One Be lies 0.35 Å from a 4-fold site of Ga, with 3 N at 1.71 to 1.72 Å. Those two atoms are 3.52 Å apart.", "energy_eV": {"HSE06": 7320.501}, "of_which_Kumagai_Oba_correction_eV": -0.068}, {"method": "HSE06", "charge": 0, "stable_for_fermi_levels_eV": [0.0, 0.94], "net_spin_μB": 1, "structure": "One Be lies 0.47 Å from a 4-fold site of Ga, with 3 N at 1.69 to 1.71 Å. One B lies on a 4-fold site of Ga, with 4 N at 1.60 to 1.66 Å. Those two atoms are 3.66 Å apart. Its largest moments, in μB, are 0.81 on N.", "energy_eV": {"HSE06": 7319.718}, "of_which_Kumagai_Oba_correction_eV": 0, "nearest_atoms": ["Be 0.83 -0.48 -1.56", "B -0.83 0.48 1.56", "N 0.53 -0.31 1.24", "N -2.13 -0.33 0.97", "N -0.78 2.01 0.97", "N -0.80 0.46 3.23", "N -0.64 0.37 -1.74", "N 2.29 0.38 -1.72", "N 0.82 -2.18 -1.72"], "next_state_found": {"method": "HSE06", "higher_by_eV": {"HSE06": 0.17}, "net_spin_μB": 1, "structure": "One B lies 0.53 Å from a 4-fold site of Ga, with 3 N at 1.52 to 1.53 Å. One Be lies on a 4-fold site of Ga, with 4 N at 1.77 to 1.81 Å. Those two atoms are 3.69 Å apart. Its largest moments, in μB, are 0.84 on N."}}, {"method": "HSE06", "charge": -1, "stable_for_fermi_levels_eV": [0.94, 3.2], "net_spin_μB": 0, "structure": "One Be lies on a 4-fold site of Ga, with 4 N at 1.76 to 2.00 Å. One B lies on a 4-fold site of Ga, with 4 N at 1.62 to 1.72 Å. Those two atoms are 3.10 Å apart.", "energy_eV": {"HSE06": 7320.656}, "of_which_Kumagai_Oba_correction_eV": 0.336, "nearest_atoms": ["Be 0.75 -0.43 -1.29", "B -0.75 0.43 1.29", "N 0.56 -0.32 0.70", "N -2.13 -0.34 0.77", "N -0.78 2.02 0.77", "N -0.77 0.45 3.00", "N -0.67 0.39 -1.91", "N 2.28 0.39 -1.85", "N 0.80 -2.17 -1.86"], "next_state_found": {"method": "HSE06", "higher_by_eV": {"HSE06": 0.02}, "net_spin_μB": 0, "structure": "One Be lies on a 4-fold site of Ga, with 4 N at 1.79 to 1.97 Å. One B lies on a 4-fold site of Ga, with 4 N at 1.64 to 1.69 Å. Those two atoms are 3.09 Å apart."}}], "search": {"charges_tried": [-3, -2, -1, 0, 1, 2, 3], "r2SCAN_relaxations_in_the_small_cell": 379, "r2SCAN_relaxations_in_the_main_cell": 34, "HSE06_relaxations": 18}, "host_crystal": {"lattice": "relaxed in r²SCAN", "primitive_cell_Å": ["3.1830 0.0000 0.0000", "-1.5915 2.7566 0.0000", "0.0000 0.0000 5.1833"], "atoms_Å": ["Ga 0.0000 1.8377 0.0001", "Ga 1.5915 0.9189 2.5917", "N 0.0000 1.8377 1.9530", "N 1.5915 0.9189 4.5447"], "static_permittivity_in_r2SCAN_xx_yy_zz": [9.6, 9.6, 10.6], "supercells": {"small": {"atoms": 72, "nearest_image_Å": 9.9}, "main": {"atoms": 156, "nearest_image_Å": 12.6, "matrix": [[3, -1, 1], [-2, -3, 2], [1, -2, -2]], "k_point": [0.23, 0.27, 0.25]}, "large": {"atoms": 312, "nearest_image_Å": 16.4}}}, "notes_on_the_results": {"notes_with_values_in_HSE06_unless_they_name_another_method": ["B_Ga–Be_Ga(+1) has a state in which atoms of the host have joined or left their sites to take the further holes, which isn't counted. It would lie under the less positive charges for a Fermi level below 0.47 eV.", "B_Ga–Be_Ga(+2) has a state in which atoms of the host have joined or left their sites to take the further holes, which isn't counted. It would lie under the less positive charges for a Fermi level below 0.29 eV.", "B_Ga–Be_Ga(+3) has a state in which atoms of the host have joined or left their sites to take the further holes, which isn't counted. It would lie under the less positive charges for a Fermi level below 0.27 eV."]}, "run_times": ["search of many r²SCAN relaxations, four at a time, in the small cell, 10 runs (72 atoms): 596 to 1,244 s each on 16 vCPUs (AMD EPYC, Intel Xeon).", "r²SCAN relaxation, in the main cell, 39 runs: 49 to 273 s each on 8 vCPUs (AMD EPYC, Intel Xeon).", "HSE06 band edges, in the primitive cell (4 atoms): 11 s on 32 vCPUs (AMD EPYC).", "r²SCAN band edges, in the primitive cell, 2 runs (4 atoms): 6 to 9 s each on 32 vCPUs (AMD EPYC).", "HSE06 relaxation, in the main cell, 19 runs: 6 to 32 s each on one H100.", "r²SCAN relaxation, in the large cell: 58 s on 32 vCPUs (AMD EPYC).", "r²SCAN relaxation, in the large cell, 2 runs: 6 to 8 s each on one H100."]}